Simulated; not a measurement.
{"formula": "Li6BeZrF12", "space_group": "I4_1/amd", "property": "orbital make-up of the electronic states", "method": {"name": "r²SCAN, with Löwdin's projections of the states", "program": "our DFT code", "known_error": "In our tests on 61 crystals, our DFT code and VASP agreed within 0.05 eV on a centre and 1 point on a share nine times in ten, but another choice of orbitals often changes a share by 10 to 60% of itself, and typically moves a centre by 0.1 eV, or by 0.3 for an early metal's d and 0.7 for a metal's p."}, "notes": ["Our DFT code projects the states on free atoms' orbitals, made orthogonal by Löwdin's method, and our own script averages over energy, so counts and shares are approximate.", "A shell's centre is the mean energy of the middle 80% of its filled states, over all its element's atoms, and its marks are the means around their 10% and 90% points. Its count includes its share of the bonds, so a formally empty shell has one too.", "What a shell has below the lowest energy that is counted, as in the 2s bands of N, O and F, is left out, so its count can be short.", "Energies are from the valence-band top, and states are counted down to −12 eV. A shell may have gaps between its marks, so its centre is a mean and needn't be a level. Weight in a distant band can pull a mark far out, and the centre too.", "The shares of the highest filled and the lowest empty state are means over any states that are degenerate with them. Those within 0.3 eV can differ, since a flatter band nearby can outweigh that state.", "The rest of the states lies in shells that aren't named, such as most elements' outer s, or in no orbital, as between the atoms. Most metals' empty p shells aren't projected on, so their neighbours' counts and shares take in part of that weight.", "The remaining notes are on the crystal's structure and ground state.", "The gap of a halide in r²SCAN is typically 25 to 35% too narrow, by our tests."], "structure": {"origin_choice": 2, "cell": {"a": 6.542, "c": 18.397}, "sites": [["Li", "8e", 0, 0.25, 0.103], ["Li", "16f", 0.2352, 0, 0], ["Be", "4a", 0, 0.75, 0.125], ["Zr", "4b", 0, 0.25, 0.375], ["F", "16h", 0, 0.0197, 0.2901], ["F", "16h", 0, 0.0365, 0.5772], ["F", "16h", 0, 0.0572, 0.9255]], "relaxed_in": "r²SCAN", "starting_structure": "a measured one from the Crystallography Open Database"}, "values": {"filled_shells": {"Zr 4d": {"electrons_per_atom": 1.5, "centre_eV": -2.68, "lower_mark_eV": -3.0, "upper_mark_eV": -1.4}, "F 2p": {"electrons_per_atom": 5.7, "centre_eV": -1.34, "lower_mark_eV": -2.9, "upper_mark_eV": -0.2}}, "shares_within_0.3_eV_of_the_valence_band_top_percent": {"F 2p": 99, "the rest": 1}, "shares_within_0.3_eV_of_the_conduction_band_bottom_percent": {"Zr 4d": 85, "F 2p": 13, "the rest": 2}, "shares_of_the_highest_filled_state_percent": {"F 2p": 100}, "shares_of_the_lowest_empty_state_percent": {"Zr 4d": 85, "F 2p": 12, "the rest": 3}}, "ground_state": {"method": "r²SCAN", "program": "our DFT code", "energy_above_hull_meV_per_atom": 10, "magnetic_order": "none"}, "run_times": {"this_property": ["Our DFT code, r²SCAN single point with density of states (40 atoms, 4×4×4 k-mesh, 9×9×9 k-mesh for the density of states): 30 s on 16 vCPUs (AMD EPYC)."]}}